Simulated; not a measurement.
{"formula": "La2Ni4PdSi3", "space_group": "P-4m2", "property": "optical response and colour of a metal", "method": {"name": "r²SCAN", "program": "dft", "known_error": "In our tests on 21 metals, its reflectance near 633 nm missed the measured one by 4 percentage points in the median, but by 19 to 28 in copper, TiN and AuAl₂, and in an earlier test by 38 in VN."}, "notes": ["The spectrum is that of independent particles, without local fields or spin–orbit coupling. The free electrons' damping isn't calculated, but taken as 0.1 eV. The transitions between bands are smeared by 0.1 eV, and their lifetimes, which would smooth peaks and dips, are left out.", "A reflectance is a flat surface's at normal incidence, and the colour is that of its mirror reflection in daylight. They and ε are means over polarisations. The film is free-standing and has that mean ε, and the sunlight is AM1.5G. The sphere is far smaller than the wavelength, and a value for a range is a mean over photon energy.", "r²SCAN misplaces the f levels of La, so the transitions from or to them are unreliable.", "The lowest plasmon is taken as the first energy at which ε₁ rises through zero with an ε₂ under 2, or under 5 if that zero is sharp. The strongest peak of energy loss can lie far higher. Over 8 eV ε₁ often grazes zero, so the plasmon can be many eV wide, and another zero could have counted. Its energy hasn't been tested against measurement."], "values": {"unscreened_plasma_energy_of_free_electrons_eV": 4.07, "least_unscreened_plasma_energy_over_polarisations_eV": 2.35, "polarisation_of_plasmon_and_onset": "across c", "lowest_plasmon_eV": 14.54, "interband_onset_eV": null, "reflectance_percent": {"450 nm": 46, "550 nm": 51, "633 nm": 57, "650 nm": 57}, "permittivity_at_633_nm": {"ε1": -4.3, "ε2": 18}, "interband_ε2": {"0.5 eV": 71, "0.75 eV": 39, "1 eV": 22, "1.25 eV": 19, "1.5 eV": 19, "2 eV": 17, "3 eV": 9.8, "5 eV": 8.5}, "plasmonic_quality_−ε1/ε2_at_633_nm": 0.24, "colour_CIELAB": {"L*": 77, "a*": 3, "b*": 7, "C*": 7}, "sunlight_absorbed_by_an_opaque_piece_percent": 42, "daylight_through_a_10_nm_film_percent": 31, "width_of_hyperbolic_range_eV": 0.0, "absorption_of_a_small_sphere_in_water_um2_per_um3": {"400 to 700 nm": 21, "700 to 1350 nm": 6.8}, "mean_interband_ε2_from_800_to_2500_nm": 30}, "structure": {"cell": {"a": 4.105, "c": 9.742}, "sites": [["La", "2g", 0, 0.5, 0.2509], ["Ni", "1a", 0, 0, 0], ["Ni", "1b", 0.5, 0.5, 0], ["Ni", "2g", 0, 0.5, 0.6434], ["Pd", "1c", 0.5, 0.5, 0.5], ["Si", "1d", 0, 0, 0.5], ["Si", "2g", 0, 0.5, 0.884]], "relaxed_in": "r²SCAN", "starting_structure": "a calculated one from the Alexandria database"}, "ground_state": {"method": "r²SCAN", "program": "dft", "energy_above_hull_meV_per_atom": 92, "magnetic_order": "none"}, "notes_on_the_results": {"notes": ["The free electrons' plasma energy is 4.07 eV (4.7 across c and 2.4 along c). The plasmon is given for light polarised across c, where the crystal conducts best. That polarisation's ε₁ first rises through zero at 1.65 eV, but with an ε₂ of 19 that is too damped to count as a plasmon. The lowest zero that is sharp, or has little loss, is the plasmon at 14.54 eV.", "For light polarised across c, the ε₂ of the transitions between bands is already over 1 at 0.3 eV, the lowest energy that is looked at, so no onset is given. A clear window, in which it stays under 1 just above the plasmon, is looked for only where the plasmon lies under 5 eV.", "At 633 nm, depending on the polarisation, it reflects 58% across c and 55% along c, a contrast of 3 points.", "The absorption of a small sphere of it in water has no strong, clear peak between 0.5 and 5 eV, but rises to 54 μm² per μm³ by 5 eV. The sphere's plasmon needs ε₁ near −3.5 and a small ε₂.", "From 2.41 eV to 3.23 eV, ε₁ is negative for one polarisation and positive for another, and that is the widest of several such stretches. But to count as hyperbolic it has to be larger in size than ε₂ in both, and no such range is 0.05 eV wide. Within that stretch it comes nearest at 2.60 eV, where ε is −2.6 + 12i across c and 1.5 + 11i along c."]}, "run_times": {"this_property": ["r²SCAN single point with independent-particle optics (10 atoms, 384 k-points, 192-point k-mesh for the optics, 165 bands, k·p interpolation between the k-points): 1.9 min on 4 vCPUs (AMD EPYC)."]}}